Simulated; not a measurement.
{"formula": "AlVTe2O8", "space_group": "P2_1/c", "property": "relaxed structure and ground state", "method": {"name": "r²SCAN+D4", "program": "dft", "in_general": "The crystal is relaxed with density functional theory in a plane-wave PAW code, using r²SCAN+D4, with spin. That is r²SCAN, a meta-GGA functional, with the D4 correction for dispersion forces. DFT starts from a learned potential's guess (PET-MAD or PET-OMat) where that lies near the starting structure, and from the starting structure too where the guess goes far. A few collinear magnetic orders are tried wherever a moment survives, and the relaxation keeps the starting symmetry unless such an order lowers it. All this is at 0 K, for perfectly ordered crystals, without zero-point energy, spin–orbit coupling or a Hubbard U. D4 adds an attraction between pairs of atoms, whose strength goes by their elements, their numbers of neighbours and their estimated charges, and a term for triples. For many elements the pairs' strength can change abruptly with the number of neighbours, which put steps of up to 40 meV per atom in the energies of their measured crystals as we scaled the cells. Such steps turned up with Be, Na, Mg, K, Ca, Cr, Mn, Fe, Co, Ni, Rb, Sr, Tc, Ru, Pd, In, Sn, Cs, Ba, Eu, Re, Os, Tl and Pb, though seldom with some of them. Smaller ones, of up to about 7 meV per atom, also turned up with some of the other elements, most often Mo and W."}, "values": {"volume_Å3_per_atom": 12.78, "density_g_per_cm3": 4.99, "formation_energy_eV_per_atom": -2.011, "band_gap_eV": 2.98, "least_direct_gap_eV": 3.0, "magnetic_order": "none"}, "structure": {"cell": {"a": 7.893, "b": 4.806, "c": 17.588, "beta": 113.14}, "sites": [["Al", "4e", 0.0106, 0.2496, 0.1756], ["V", "4e", 0.2752, 0.2272, 0.4285], ["Te", "4e", 0.2053, 0.6697, 0.0681], ["Te", "4e", 0.3312, 0.7366, 0.7792], ["O", "4e", 0.0338, 0.08, 0.58], ["O", "4e", 0.0994, 0.0445, 0.9007], ["O", "4e", 0.099, 0.5686, 0.2502], ["O", "4e", 0.2208, 0.567, 0.8621], ["O", "4e", 0.2319, 0.0762, 0.2145], ["O", "4e", 0.3319, 0.1103, 0.5333], ["O", "4e", 0.3727, 0.6109, 0.1797], ["O", "4e", 0.4498, 0.1252, 0.9192]], "relaxed_in": "r²SCAN+D4", "starting_structure": "a measured one from the Crystallography Open Database", "before_relaxation": {"space_group": "P2_1/c", "cell": {"a": 7.935, "b": 4.841, "c": 17.697, "beta": 112.86}, "sites": [["Al", "4e", 0.0121, 0.2488, 0.1756], ["V", "4e", 0.2713, 0.2241, 0.4285], ["Te", "4e", 0.2065, 0.6642, 0.0697], ["Te", "4e", 0.3295, 0.7344, 0.7791], ["O", "4e", 0.0339, 0.0806, 0.5798], ["O", "4e", 0.0967, 0.0465, 0.9007], ["O", "4e", 0.0995, 0.5707, 0.2507], ["O", "4e", 0.2224, 0.5689, 0.8616], ["O", "4e", 0.2324, 0.0759, 0.2144], ["O", "4e", 0.3317, 0.1088, 0.534], ["O", "4e", 0.3723, 0.6117, 0.1797], ["O", "4e", 0.4444, 0.1263, 0.9202]]}}, "measured": ["Measured at 298 K: a = 7.935 Å, b = 4.841 Å, c = 17.697 Å and β = 112.86° (Bae et al., Inorganic Chemistry, 2016; COD 4344686). The relaxed volume is 2.1% smaller. In the measured cell, the relaxed fractional coordinates put every atom within 0.06 Å of its measured place."], "notes_on_the_results": {"notes": ["Relaxed AlVTe₂O₈: space group P2_1/c, 48 atoms in the primitive cell, 12.78 Å³ per atom, 4.99 g/cm³", "Neighbours: Al has 6 O at 1.81 to 2.02 Å [AlO₆ octahedron, uneven bonds, angles 80 to 99°]. V has 4 O at 1.61 to 1.81 Å [VO₄ tetrahedron, uneven bonds]. Te1 has 3 O (1 at 1.88 and 2 at 1.91 Å) [TeO₃ trigonal pyramid]. Te2 has 4 O at 1.86 to 2.13 Å. O1 and O5 have 1 Te at 1.86 to 1.88 Å and 1 Al at 1.81 to 1.94 Å (Te–O–Al 133 to 136°). O2 has 1 V at 1.68 Å and 1 Al at 1.91 Å (V–O–Al 142°). O3 has 1 Te at 1.94 Å and 2 Al at 1.96 and 2.02 Å. O4 has 1 V at 1.78 Å, 1 Al at 1.90 Å (V–O–Al 123°) and 1 Te at 2.13 Å. O6 has 1 V at 1.81 Å and 1 Te at 1.91 Å (V–O–Te 126°). O7 has 2 Te at 1.91 and 2.04 Å (123° apart). O8 has 1 V at 1.61 Å. The shortest Al–V distance is 3.23 Å and Al–Al 3.61 Å.", "The strongest bonds, judged by their lengths, form layers, and the shortest contact between those is Te–O at 2.73 Å.", "Formation energy: −2.011 eV per atom, from fcc Al (space group Fm-3m), bcc V (space group Im-3m), trigonal Te (space group P3_121) and O₂ molecules.", "Magnetism: no moments survive from a start with parallel spins.", "Band gap (r²SCAN+D4): 2.98 eV, indirect, from a point near k = (0, 0.29, 0.01) to the zone-boundary point k = (0.5, 0, 0). The least direct gap is 3.00 eV, at a point near k = (0.48, 0, −0.58). Here k is in the reciprocal axes of the conventional cell."]}, "run_times": {"this_calculation": ["The learned potential PET-OMat, first guess at the structure, which DFT may not use (48 atoms): 19 s on 4 vCPUs (AMD EPYC).", "r²SCAN+D4 single point (48 atoms, 16 k-points, spin-polarised): 15 s on 16 vCPUs (AMD EPYC).", "r²SCAN+D4 relaxation, 2 runs (48 atoms): 74 s (16 k-points, 11 steps) and 77 s (70 k-points, 2 steps) on 16 vCPUs (Intel Xeon).", "r²SCAN+D4 single point with band energies, 4 runs (48 atoms, 18 k-points): from 17 s (bands at 15 k-points) to 25 s (bands at 53 k-points) on 16 vCPUs (AMD EPYC), summing to 81 s.", "Together these used 67 vCPU-minutes."]}}